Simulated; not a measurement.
{"formula": "V4Mo3Cr2", "space_group": "C2/m", "property": "plasma frequency and Fermi velocity", "method": {"name": "r²SCAN", "program": "The DFT code and BoltzTraP2 26.3.1", "known_error": "In our tests on 28 metals, its plasma frequencies missed the measured ones by 13% in the median and were mostly too high, most of all in the magnets Fe and FeSn, at 1.7 and 2.6 times the measured."}, "notes": ["BoltzTraP2 interpolated the bands from 10192 irreducible k-points. The sums over the Fermi surface are at 300 K, without spin–orbit coupling. The plasma frequency is Drude's, unscreened. All electrons are taken to have one mean free path λ, which isn't calculated. Correlations that make electrons heavier are left out.", "The remaining notes are on the crystal's structure and ground state.", "r²SCAN puts the magnetic metals Cr, Fe and Co too low in energy beside many of their compounds, so one that has been made can seem unstable, most of all where that element is among its competing phases."], "structure": {"cell": {"a": 9.021, "b": 4.231, "c": 6.537, "beta": 102.14}, "sites": [["V", "4i", 0.1146, 0, 0.6669], ["V", "4i", 0.3326, 0, 0.0056], ["Mo", "2a", 0, 0, 0], ["Mo", "4i", 0.4391, 0, 0.662], ["Cr", "4i", 0.2227, 0, 0.3331]], "relaxed_in": "r²SCAN", "starting_structure": "a calculated one from the Alexandria database"}, "values": {"plasma_frequency_eV": 5.72, "rms_fermi_velocity_1e5_m_per_s": 5.08, "resistivity_times_mean_free_path_1e-16_ohm_m2": 8.2, "lowest_plasma_frequency_eV": 5.39, "highest_plasma_frequency_eV": 6.06, "resistivity_times_mean_free_path_along_best_axis_1e-16_ohm_m2": 7.36, "resistivity_times_mean_free_path_along_worst_axis_1e-16_ohm_m2": 9.27}, "ground_state": {"method": "r²SCAN", "program": "dft", "energy_above_hull_meV_per_atom": 75, "magnetic_order": "none"}, "notes_on_the_results": {"notes": ["The plasma frequency is 6.06 eV at 19° from [101], 5.71 along b and 5.39 along [10−1], with a root mean square of 5.72. On their own k-mesh, these sums have 0.66 states per eV and atom at the Fermi level.", "The resistivity times λ is 7.36 × 10⁻¹⁶ Ω m² at 15° from [101], 8.19 along b and 9.27 at 3° from [10−1], with a harmonic mean of 8.20."]}, "run_times": {"this_property": ["r²SCAN single point with band energies, 18 runs (9 atoms, 400 k-points): from 12 s (bands at 181 k-points) to 41 s (bands at 1,274 k-points) on 16 vCPUs (AMD EPYC), summing to 6.0 min.", "BoltzTraP2, band interpolation and Boltzmann transport, 3 runs (9 atoms, 9 bands): from 7 s (181 irreducible k-points) to 17 s (1,326 irreducible k-points) on 4 vCPUs (AMD EPYC), summing to 33 s.", "BoltzTraP2, band interpolation and Boltzmann transport, 2 runs (9 atoms, 9 bands): 27 s (3,572 irreducible k-points) and 4.7 min (10,192 irreducible k-points) on 32 vCPUs (AMD EPYC).", "Together these used 4.4 vCPU-hours."]}}